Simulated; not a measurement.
{"formula": "CsHgSbTe3", "space_group": "Cmc2_1", "property": "band gap", "method": {"name": "HSE06, without phonons or spin–orbit coupling, but for the values that name the coupling", "program": "dft", "known_error": "In our tests on 27 semiconductors to which it gave under 1 eV, HSE06 missed the measured gap by 0.2 eV on average."}, "notes": ["HSE06's band edges were sought on its k-mesh, at points where the ground state's bands lie at or near their edges, and where its own levels pointed to a narrower gap. So a place that symmetry doesn't fix is usually taken from those bands, and is only rough.", "The change that spin–orbit coupling makes to the gap is from HSE06 made self-consistent with it.", "In our tests on 16 gaps under 4 eV, HSE06 with the coupling was 0.2 eV narrower than measured on average, and it can be 1 eV narrower in an ionic crystal.", "Coordinates of k are in the reciprocal axes of the conventional cell."], "values": {"band_gap_eV": 0.73, "gap_type": "indirect", "valence_top_at": "near k = (0.25, 0.04, 0)", "conduction_bottom_at": "Γ", "least_direct_gap_eV": 1.04, "least_direct_gap_at": "near k = (0.21, 0.07, 0)", "band_gap_with_spin_orbit_eV": 0.66, "least_direct_gap_with_spin_orbit_eV": 0.95}, "structure": {"cell": {"a": 4.517, "b": 16.417, "c": 11.837}, "sites": [["Cs", "4a", 0, 0.2514, 0], ["Hg", "4a", 0, 0.4469, 0.4952], ["Sb", "4a", 0, 0.0058, 0.7424], ["Te", "4a", 0, 0.0584, 0.5076], ["Te", "4a", 0, 0.3695, 0.2858], ["Te", "4a", 0, 0.376, 0.7115]], "relaxed_in": "r²SCAN+rVV10", "starting_structure": "a calculated one, made by putting other elements into a structure from the Materials Project or the Crystallography Open Database and relaxing it with the learned potential PET-OMat"}, "ground_state": {"method": "r²SCAN+rVV10", "program": "dft", "energy_above_hull_meV_per_atom": 0, "band_gap_eV": 0.42, "band_gap_with_spin_orbit_eV": 0.36, "magnetic_order": "none"}, "run_times": {"this_property": ["HSE06 single point with band energies (12 atoms, 48 k-points, bands at 4 k-points): 34 s on 32 vCPUs (AMD EPYC).", "HSE06 single point with band energies (12 atoms, 10 k-points, bands at 2 k-points): 13 s on 16 vCPUs (AMD EPYC 9R45).", "HSE06+SOC single point with band energies (12 atoms, 10 k-points, bands at 2 k-points): 60 s on 32 vCPUs (AMD EPYC).", "Together these used 54 vCPU-minutes."]}}